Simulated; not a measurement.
{"formula": "ScZr2Ru5B2", "space_group": "P4/mbm", "property": "plasma frequency and Fermi velocity", "method": {"name": "r²SCAN", "program": "The DFT code and BoltzTraP2 26.3.1", "known_error": "In our tests on 28 metals, its plasma frequencies missed the measured ones by 13% in the median and were mostly too high, most of all in the magnets Fe and FeSn, at 1.7 and 2.6 times the measured."}, "notes": ["BoltzTraP2 interpolated the bands from 525 irreducible k-points. The sums over the Fermi surface are at 300 K, without spin–orbit coupling. The plasma frequency is Drude's, unscreened. All electrons are taken to have one mean free path λ, which isn't calculated. Correlations that make electrons heavier are left out."], "values": {"plasma_frequency_eV": 3.07, "rms_fermi_velocity_1e5_m_per_s": 2.8, "resistivity_times_mean_free_path_1e-16_ohm_m2": 16.5, "lowest_plasma_frequency_eV": 2.54, "highest_plasma_frequency_eV": 3.92, "resistivity_times_mean_free_path_along_best_axis_1e-16_ohm_m2": 11.0, "resistivity_times_mean_free_path_along_worst_axis_1e-16_ohm_m2": 21.9}, "structure": {"cell": {"a": 9.433, "c": 3.123}, "sites": [["Sc", "2a", 0, 0, 0], ["Zr", "4g", 0.1744, 0.6744, 0], ["Ru", "2c", 0, 0.5, 0.5], ["Ru", "8j", 0.0729, 0.2202, 0.5], ["B", "4g", 0.376, 0.876, 0]], "relaxed_in": "r²SCAN", "starting_structure": "a calculated one from the Alexandria database"}, "ground_state": {"method": "r²SCAN", "program": "dft", "energy_above_hull_meV_per_atom": 33, "magnetic_order": "none"}, "notes_on_the_results": {"notes": ["The plasma frequency is 2.54 eV in the ab plane and 3.92 along c, with a root mean square of 3.07. On their own k-mesh, these sums have 0.64 states per eV and atom at the Fermi level.", "The resistivity times λ is 21.9 × 10⁻¹⁶ Ω m² in the ab plane and 11.0 along c, with a harmonic mean of 16.5."]}, "run_times": {"this_property": ["r²SCAN single point with band energies, 7 runs (20 atoms, 162 k-points): from 13 s (bands at 42 k-points) to 37 s (bands at 320 k-points) on 16 vCPUs, summing to 3.1 min.", "BoltzTraP2, band interpolation and Boltzmann transport, 4 runs (20 atoms, 12 bands): from 3 s (42 irreducible k-points) to 5 s (210 irreducible k-points) on 4 vCPUs (AMD EPYC), summing to 15 s.", "Together these used 51 vCPU-minutes."]}}